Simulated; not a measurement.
{"material": "amorphous SiO₂/largely crystalline HfO₂ with an oxide layer of 50% Ce and 50% Sr", "family": "dipole layers between amorphous silica and largely crystalline hafnia", "design": {"dopant": "Sr", "codopant": "Ce", "share": 50}, "added_cations_1e14_per_cm2": {"Ce": 3.63, "Sr": 3.63}, "method": "Learned potentials made this structure. NEP89 quenched the two films, and PET-MAD relaxed them, and then, with every mass set to 25 u, melted the middle of the stack at 5000 K, held it at 3200 K for 4.5 ps, cooled it to 1400 K in 9 ps and then to 100 K, and relaxed it. r²SCAN at 500 eV (PAW, Γ point, dipole correction) then relaxed it for up to 12 steps, towards 0.12 eV/Å. Atoms tagged 0 stayed where the potentials put them, and those tagged 2 moved as one body. The undoped stacks' and crystalline oxides' values were calculated beforehand in the DFT code, with the same PAW files. A threshold shift is the vacuum step of a blank, which is the same stack with a layer of HfO₂, less this stack's.", "check_against_measurements": "This method missed its check: for six elements, differences between mean shifts were 0.32 V off, where 0.25 was allowed and predicting no change gives 0.44. That supports a large change's direction, and not its size. The other quantities are unchecked. No measured shift was compared for Ce. Measured with Sr alone, in other stacks: the most negative of five caps of unknown dose (Kirsch et al., Applied Physics Letters, 2008), whose shifts were 0.25 to 0.6 V in size (Sivasubramani et al., VLSI Symposium 2007).", "limits": "There is no silicon channel, gate metal or fixed charge, and the layer was put at the interface by hand. The potentials have no explicit long-range electrostatics. PET-MAD's energies favour large dipoles more than r²SCAN's do, so it probably exaggerates differences between layers. The slab's free faces can set its gap. The melt's height is fixed by an assumed volume for each oxide, which the added thickness mostly repeats.", "note": "This is one small glass. Its step scatters from glass to glass by 0.6 to 1.2 V, depending on the layer, so only the mean of many is a prediction. A state's shares are as the DFT code divides it among the atoms, and another division would give other shares.", "zero_of_the_shifts": "The blank only adds HfO₂ to HfO₂, which should shift nothing, yet its vacuum step lies 0.26 ± 0.05 V from that of the stack with no layer, for an unknown cause. So the zero of these shifts is unsure by about that much, and those from the blank were mostly more negative than the measured ones.", "threshold_shift_of_all_cells_V": {"mean": -0.709, "standard_error": 0.071, "cells": 123, "mean_from_the_stack_with_no_layer": -0.44}, "r2SCAN": {"vacuum_step_hafnia_less_silica_eV": -1.116, "slab_gap_eV": 1.948, "highest_filled_state_shares": {"Si": 0.0, "O": 0.95, "Hf": 0.04, "Ce": 0.0, "Sr": 0.0}, "lowest_empty_state_shares": {"Si": 0.0, "O": 0.03, "Hf": 0.0, "Ce": 0.97, "Sr": 0.0}, "threshold_shift_V": -0.679, "largest_force_left_eV_per_angstrom": 0.101, "dopants": {"Ce": {"effective_coordination_number": 4.89, "oxygen_bond_angstrom": 2.211, "share_of_its_oxygens_on_Si": 0.44, "share_of_its_oxygens_on_Hf": 0.39}, "Sr": {"effective_coordination_number": 5.19, "oxygen_bond_angstrom": 2.549, "share_of_its_oxygens_on_Si": 0.25, "share_of_its_oxygens_on_Hf": 0.6}}, "Si_O_Si_bridges": 44, "oxygens_on_one_Si": 8, "O_O_bonds": 0}, "structure_from_the_learned_potentials": {"cell_angstrom": [10.5, 10.5, 29.0], "elements": "Si O O Si O O Si O O O O O O O O O O O Si Si O Si O O O O Si Si O O Si O O Si Si O Si O Si Si O O O O Si Si O O O O O O O Si Si O O O Si Si Si O O Si O O O Si O O O Si O O O O Hf O O O O Hf O O O O Hf O O O O O O Hf O Hf O O Hf O O O O Hf Hf Hf Hf Hf O Hf Hf Hf Hf O Hf Hf Hf O Hf O O O O Hf O Hf O O O O O O O O O O Hf O O Hf O Hf O O Ce O O O O Ce Sr O O O O O O O Ce Ce Sr O Sr Sr", "tags": "00100110100011011001000010011011101100100111100001101101110010010111010111121121111211222212122221221222112121112122112211122111221212221122211211111111111111111111", "positions_angstrom": [[9.808, 4.388, 5.986], [6.827, 3.411, 7.78], [0.109, 5.728, 9.82], [0.954, 9.727, 6.433], [6.502, 7.398, 5.437], [4.929, 6.804, 9.828], [2.928, 4.453, 9.088], [2.878, 5.903, 8.342], [8.658, 7.554, 9.754], [0.759, 0.532, 5.447], [5.803, 4.938, 5.989], [9.678, 7.114, 7.441], [6.941, 6.651, 11.519], [4.604, 0.629, 11.488], [9.866, 4.404, 7.6], [3.131, 8.437, 9.076], [0.448, 3.266, 12.441], [4.779, 7.23, 7.274], [6.358, 0.833, 6.421], [8.672, 0.37, 11.113], [8.28, 4.0, 5.591], [10.03, 7.358, 5.878], [0.396, 3.266, 5.493], [7.738, 0.859, 7.32], [6.194, 4.575, 10.149], [0.888, 8.255, 5.752], [6.811, 3.658, 6.183], [10.074, 7.1, 10.484], [2.33, 9.859, 11.17], [4.859, 0.7, 7.137], [0.024, 4.306, 9.052], [2.694, 7.327, 11.455], [1.831, 2.893, 14.471], [3.263, 0.778, 7.572], [5.841, 3.413, 9.086], [2.958, 4.733, 10.68], [3.914, 7.117, 8.617], [10.159, 9.804, 7.455], [6.013, 1.445, 11.483], [6.037, 6.415, 6.632], [4.265, 3.652, 8.598], [9.845, 7.056, 12.068], [6.07, 2.07, 9.95], [1.525, 3.719, 8.826], [3.099, 5.796, 11.884], [0.844, 1.93, 6.298], [7.196, 6.24, 7.791], [6.655, 10.052, 5.44], [10.175, 5.834, 5.311], [2.388, 1.846, 11.791], [9.651, 3.396, 10.055], [2.39, 1.992, 6.861], [0.672, 8.219, 10.053], [3.133, 0.755, 10.856], [7.415, 8.677, 5.834], [9.377, 9.61, 11.767], [8.987, 1.742, 11.88], [3.157, 0.954, 9.224], [9.21, 0.554, 7.967], [8.287, 7.394, 8.209], [1.428, 2.073, 13.108], [6.299, 2.237, 5.576], [8.869, 8.301, 5.19], [2.212, 8.451, 10.398], [10.222, 1.77, 7.498], [4.702, 5.708, 12.213], [7.069, 0.143, 11.429], [5.703, 5.893, 10.912], [7.6, 8.695, 7.477], [9.015, 0.475, 9.546], [2.43, 9.941, 7.101], [9.51, 3.242, 11.662], [2.754, 2.649, 19.692], [8.098, 8.206, 18.228], [9.425, 3.763, 15.146], [6.277, 8.995, 23.799], [6.314, 4.08, 18.117], [7.244, 6.542, 14.372], [2.779, 8.998, 23.801], [0.663, 2.95, 17.824], [9.75, 7.925, 20.003], [9.778, 9.416, 18.589], [9.755, 2.747, 19.939], [4.524, 6.592, 21.796], [0.512, 5.791, 17.961], [4.2, 8.219, 18.509], [4.522, 2.594, 23.373], [9.776, 6.556, 23.758], [1.026, 9.317, 21.987], [2.776, 3.743, 23.81], [4.891, 5.628, 17.914], [6.273, 1.301, 23.743], [4.746, 2.885, 17.921], [2.776, 10.432, 22.267], [1.018, 1.346, 21.788], [6.278, 10.432, 22.27], [4.522, 1.342, 21.787], [1.373, 8.221, 18.603], [9.777, 10.436, 22.273], [9.777, 9.0, 23.805], [9.733, 5.37, 20.15], [4.527, 9.315, 21.982], [8.026, 1.345, 21.791], [4.528, 7.848, 23.377], [1.03, 1.654, 19.607], [8.001, 1.584, 19.652], [1.023, 2.594, 23.378], [1.132, 7.338, 16.599], [6.271, 3.743, 23.8], [0.871, 6.668, 19.76], [7.997, 6.763, 19.68], [9.656, 4.132, 18.433], [8.029, 7.848, 23.378], [4.596, 0.219, 18.042], [6.274, 5.183, 22.276], [2.774, 5.184, 22.283], [4.67, 6.626, 19.64], [2.288, 5.855, 15.918], [1.026, 7.85, 23.382], [9.774, 1.304, 23.748], [6.33, 5.378, 20.083], [2.739, 0.084, 20.04], [2.551, 8.737, 16.263], [9.776, 5.186, 22.284], [8.029, 6.594, 21.795], [2.834, 9.676, 18.134], [9.828, 0.232, 20.158], [6.271, 0.2, 20.098], [8.027, 4.068, 21.99], [8.03, 9.317, 21.985], [2.759, 5.811, 20.011], [2.776, 6.555, 23.754], [6.328, 2.74, 19.819], [2.772, 1.301, 23.738], [1.025, 4.07, 21.995], [6.279, 6.552, 23.748], [6.252, 9.376, 18.403], [10.084, 8.823, 16.661], [4.521, 4.065, 21.985], [8.024, 2.597, 23.377], [9.773, 3.745, 23.81], [4.56, 1.663, 19.554], [0.971, 0.298, 18.028], [1.022, 6.597, 21.8], [0.606, 4.829, 14.379], [0.747, 0.738, 13.66], [10.377, 6.813, 15.086], [6.275, 8.574, 16.504], [6.291, 7.926, 19.86], [7.809, 8.161, 12.605], [0.574, 8.91, 13.357], [8.071, 5.556, 18.014], [8.096, 2.925, 17.983], [8.567, 8.939, 14.31], [8.642, 4.335, 12.444], [6.28, 2.471, 12.688], [6.421, 4.16, 15.941], [8.079, 0.154, 18.19], [7.256, 4.097, 14.131], [8.191, 7.583, 16.012], [10.446, 1.496, 15.931], [2.2, 5.542, 13.148], [2.775, 4.176, 17.686], [4.502, 7.03, 15.907]]}, "structure_after_r2SCAN": {"cell_angstrom": [10.5, 10.5, 29.0], "elements": "Si O O Si O O Si O O O O O O O O O O O Si Si O Si O O O O Si Si O O Si O O Si Si O Si O Si Si O O O O Si Si O O O O O O O Si Si O O O Si Si Si O O Si O O O Si O O O Si O O O O Hf O O O O Hf O O O O Hf O O O O O O Hf O Hf O O Hf O O O O Hf Hf Hf Hf Hf O Hf Hf Hf Hf O Hf Hf Hf O Hf O O O O Hf O Hf O O O O O O O O O O Hf O O Hf O Hf O O Ce O O O O Ce Sr O O O O O O O Ce Ce Sr O Sr Sr", "tags": "00100110100011011001000010011011101100100111100001101101110010010111010111121121111211222212122221221222112121112122112211122111221212221122211211111111111111111111", "positions_angstrom": [[9.808, 4.388, 5.986], [6.827, 3.411, 7.78], [0.084, 5.664, 9.82], [0.954, 9.727, 6.433], [6.502, 7.398, 5.437], [4.928, 6.765, 9.815], [2.932, 4.451, 9.074], [2.878, 5.903, 8.342], [8.668, 7.551, 9.747], [0.759, 0.532, 5.447], [5.803, 4.938, 5.989], [9.678, 7.114, 7.441], [6.979, 6.588, 11.438], [4.64, 0.478, 11.41], [9.866, 4.404, 7.6], [3.153, 8.448, 9.066], [0.51, 3.114, 12.43], [4.779, 7.23, 7.274], [6.358, 0.833, 6.421], [8.703, 0.295, 11.104], [8.28, 4.0, 5.591], [10.03, 7.358, 5.878], [0.396, 3.266, 5.493], [7.738, 0.859, 7.32], [6.165, 4.506, 10.18], [0.888, 8.255, 5.752], [6.811, 3.658, 6.183], [10.076, 7.054, 10.45], [2.293, 9.838, 11.129], [4.859, 0.7, 7.137], [0.039, 4.254, 9.036], [2.706, 7.326, 11.435], [1.958, 2.748, 14.43], [3.263, 0.778, 7.572], [5.831, 3.378, 9.078], [2.959, 4.718, 10.664], [3.914, 7.117, 8.617], [10.159, 9.804, 7.455], [6.025, 1.337, 11.404], [6.037, 6.415, 6.632], [4.265, 3.652, 8.598], [9.853, 7.01, 12.032], [6.052, 2.0, 9.889], [1.545, 3.699, 8.792], [3.093, 5.787, 11.859], [0.844, 1.93, 6.298], [7.196, 6.24, 7.791], [6.655, 10.052, 5.44], [10.175, 5.834, 5.311], [2.496, 1.788, 11.79], [9.733, 3.278, 10.029], [2.39, 1.992, 6.861], [0.684, 8.153, 9.994], [3.162, 0.686, 10.824], [7.415, 8.677, 5.834], [9.415, 9.55, 11.766], [8.997, 1.669, 11.885], [3.162, 0.946, 9.211], [9.21, 0.554, 7.967], [8.287, 7.394, 8.209], [1.51, 1.937, 13.085], [6.299, 2.237, 5.576], [8.869, 8.301, 5.19], [2.206, 8.427, 10.366], [10.222, 1.77, 7.498], [4.698, 5.722, 12.203], [7.098, 0.06, 11.361], [5.702, 5.857, 10.897], [7.6, 8.695, 7.477], [9.043, 0.442, 9.542], [2.43, 9.941, 7.101], [9.584, 3.141, 11.631], [2.871, 2.391, 19.493], [8.223, 7.986, 18.074], [9.412, 3.546, 15.076], [6.407, 8.723, 23.599], [6.417, 3.842, 17.97], [7.301, 6.359, 14.249], [2.908, 8.725, 23.601], [0.763, 2.712, 17.601], [9.892, 7.664, 19.812], [9.914, 9.172, 18.427], [9.878, 2.496, 19.736], [4.653, 6.32, 21.597], [0.597, 5.561, 17.754], [4.327, 8.002, 18.368], [4.652, 2.322, 23.173], [9.905, 6.284, 23.558], [1.155, 9.044, 21.788], [2.905, 3.471, 23.61], [4.989, 5.389, 17.735], [6.403, 1.029, 23.544], [4.874, 2.631, 17.747], [2.906, 10.16, 22.067], [1.147, 1.074, 21.588], [6.407, 10.16, 22.071], [4.651, 1.069, 21.587], [1.545, 7.965, 18.437], [9.906, 10.164, 22.074], [9.907, 8.727, 23.606], [9.858, 5.108, 19.952], [4.656, 9.042, 21.782], [8.156, 1.073, 21.592], [4.657, 7.576, 23.177], [1.152, 1.403, 19.423], [8.123, 1.332, 19.456], [1.153, 2.322, 23.178], [1.289, 7.129, 16.458], [6.4, 3.471, 23.6], [0.998, 6.401, 19.567], [8.125, 6.516, 19.504], [9.766, 3.886, 18.232], [8.158, 7.576, 23.178], [4.731, -0.019, 17.838], [6.403, 4.911, 22.077], [2.904, 4.911, 22.083], [4.783, 6.379, 19.452], [2.408, 5.619, 15.793], [1.156, 7.578, 23.183], [9.903, 1.032, 23.548], [6.454, 5.115, 19.878], [2.878, -0.165, 19.842], [2.706, 8.498, 16.07], [9.905, 4.914, 22.084], [8.158, 6.322, 21.596], [2.972, 9.45, 17.932], [9.956, -0.017, 19.972], [6.408, -0.066, 19.895], [8.156, 3.796, 21.791], [8.159, 9.045, 21.785], [2.881, 5.545, 19.805], [2.906, 6.283, 23.554], [6.448, 2.478, 19.653], [2.901, 1.029, 23.539], [1.154, 3.798, 21.796], [6.408, 6.28, 23.548], [6.353, 9.109, 18.23], [10.236, 8.583, 16.496], [4.651, 3.793, 21.786], [8.153, 2.325, 23.178], [9.903, 3.473, 23.61], [4.684, 1.398, 19.371], [1.094, 0.051, 17.846], [1.151, 6.325, 21.6], [0.715, 4.613, 14.39], [0.816, 0.606, 13.621], [10.472, 6.574, 14.98], [6.387, 8.269, 16.349], [6.418, 7.658, 19.68], [7.856, 8.053, 12.586], [0.623, 8.756, 13.348], [8.194, 5.341, 17.814], [8.196, 2.687, 17.798], [8.67, 8.758, 14.292], [8.732, 4.274, 12.367], [6.279, 2.354, 12.609], [6.443, 4.04, 15.81], [8.237, -0.073, 17.973], [7.358, 3.927, 14.034], [8.324, 7.289, 15.927], [10.35, 1.212, 15.853], [2.171, 5.524, 13.094], [2.905, 3.893, 17.495], [4.665, 6.695, 15.659]]}, "run_times": ["melt and quench of 2 cells with the learned potential PET-MAD, 64 runs (164 atoms): 2,319 to 6,924 s each on 4 vCPUs (AMD EPYC, Intel Xeon).", "r²SCAN relaxation, 128 runs (164 atoms): 512 to 8,379 s each on 16 vCPUs (AMD EPYC, Intel Xeon).", "HSE06 single point, 4 runs (164 atoms): 915 to 1,430 s each on 16 vCPUs (Intel Xeon)."]}